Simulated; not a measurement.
{"formula": "C20H38N2O8", "space_group": "P-1", "property": "refractive index and optical absorption", "method": {"name": "r²SCAN+rVV10 by independent particles, moved to HSE06's gap, without excitons, local fields, phonons or spin–orbit coupling", "program": "dft", "known_error": "In our tests on three crystals of molecules or rare-gas atoms the refractive index was 6 to 9% too high, partly because their relaxed cells are denser than the measured ones."}, "notes": ["The onsets rest on HSE06's gap, which is too narrow in such crystals, and leave out excitons, which lower a real edge and so take back much of that error, or reverse it. In our two tests, that gap lay 0.3 and 0.4 eV above the measured edge of absorption.", "Coordinates of k are in the reciprocal axes of the conventional cell.", "The remaining notes are on the crystal's structure and ground state.", "In a crystal of molecules, the gap in r²SCAN+rVV10 was typically 35 to 45% narrower than by G₀W₀ in our tests."], "structure": {"cell": {"a": 7.259, "b": 7.92, "c": 10.232, "alpha": 99.59, "beta": 105.22, "gamma": 107.6}, "sites": [["C", "2i", 0.0206, 0.1837, 0.1561], ["C", "2i", 0.0593, 0.2716, 0.309], ["C", "2i", 0.1474, 0.3531, 0.908], ["C", "2i", 0.1738, 0.2112, 0.6951], ["C", "2i", 0.2485, 0.4018, 0.0655], ["C", "2i", 0.2516, 0.5793, 0.459], ["C", "2i", 0.3176, 0.1505, 0.6333], ["C", "2i", 0.3398, 0.1528, 0.1555], ["C", "2i", 0.3944, 0.7463, 0.4372], ["C", "2i", 0.4602, 0.7829, 0.8724], ["H", "2i", -0.0101, 0.2531, 0.8746], ["H", "2i", 0.0405, 0.9656, 0.8651], ["H", "2i", 0.0288, 0.0951, 0.6692], ["H", "2i", 0.0771, 0.7893, 0.6622], ["H", "2i", 0.0915, 0.7758, 0.9127], ["H", "2i", 0.1399, 0.4763, 0.8749], ["H", "2i", 0.1375, 0.319, 0.6503], ["H", "2i", 0.1873, 0.2455, 0.3755], ["H", "2i", 0.1709, 0.6236, 0.527], ["H", "2i", 0.1909, 0.4961, 0.1175], ["H", "2i", 0.2301, 0.0568, 0.5274], ["H", "2i", 0.3084, 0.8098, 0.3691], ["H", "2i", 0.3396, 0.5052, 0.5123], ["H", "2i", 0.3551, 0.6554, 0.7927], ["H", "2i", 0.3899, 0.0753, 0.6982], ["H", "2i", 0.4129, 0.4749, 0.0946], ["H", "2i", 0.3947, 0.8888, 0.8638], ["H", "2i", 0.4828, 0.8468, 0.54], ["H", "2i", 0.4787, 0.7571, 0.9755], ["O", "2i", 0.1078, 0.4631, 0.3271], ["O", "2i", 0.2667, 0.2778, 0.843], ["O", "2i", 0.2983, 0.0233, 0.2093], ["O", "2i", 0.4699, 0.306, 0.6247], ["N", "2i", 0.2087, 0.2415, 0.122]], "relaxed_in": "r²SCAN+rVV10", "starting_structure": "a measured one from the Crystallography Open Database"}, "values": {"refractive_index_at_long_wavelengths": 1.6, "electronic_permittivity": 2.55, "refractive_index_at_589_nm": 1.61, "refractive_index_at_589_nm_by_polarisation": {"at 42° from c": 1.57, "at 21° from a": 1.61, "at 19° from b": 1.65}, "birefringence_at_long_wavelengths": 0.07, "birefringence_at_589_nm": 0.077, "abbe_number": 62, "onset_of_direct_absorption_at_1_per_μm_eV": 6.39, "onset_above_band_gap_eV": 0.07, "onset_of_direct_absorption_at_10_per_μm_eV": 6.48, "direct_absorption_at_589_nm_per_μm": 0, "efficiency_of_an_ideal_solar_cell_0.5_μm_thick_by_direct_absorption_percent": 0.0}, "ground_state": {"method": "r²SCAN+rVV10", "program": "dft", "energy_above_hull_meV_per_atom": 183, "magnetic_order": "none"}, "notes_on_the_results": {"notes": ["Every transition is moved up by 1.12 eV, which makes the least direct gap 6.34 eV, as in HSE06. The band gap in HSE06 is 6.31 eV, and without phonons nothing is absorbed between the two.", "The transition across r²SCAN+rVV10's least direct gap, at a point near k = (0.43, 0.08, 0.11), is weak: its Kane energy 2|p|²/m is 0.05 eV, as a mean over polarisations. The first transition at that point whose mean Kane energy is 1 eV or more lies 0.17 eV higher.", "Some polarisation reaches 1 per μm at 6.35 eV, and at 6.55 eV all of them do, a spread of 0.19 eV. The first polarisation lies at 34° from b and the last at 54° from c, 90° apart.", "Up to 13 eV, the mean ε₂, smoothed by 0.1 eV, has peaks of 1.9 at 6.6 eV and 1.6 at 9.6 eV.", "The remaining notes are on the crystal's structure and ground state.", "Its volume ends 5% smaller than in the measured structure from which it began. The calculation leaves out thermal and zero-point expansion."]}, "run_times": {"this_property": ["HSE06 single point with band energies (68 atoms, 18 k-points, bands at 8 k-points): 32 s on 32 vCPUs (Intel Xeon).", "r²SCAN+rVV10 single point with independent-particle optics (68 atoms, 40 k-points, 230 bands, k·p interpolation between the k-points): 56 s on 16 vCPUs (AMD EPYC).", "r²SCAN+rVV10 single point with independent-particle optics (68 atoms, 40 k-points, 1 k-point for the optics, 101 empty bands): 28 s on 16 vCPUs (AMD EPYC).", "Together these used 39 vCPU-minutes."]}}